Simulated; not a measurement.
{"formula": "Tl2SbBr5", "space_group": "C2", "property": "Bader charges", "method": {"name": "r²SCAN+rVV10, with Bader's analysis of the density", "program": "our DFT code", "known_error": "In our tests on over 100 crystals, our DFT code's and VASP's mean charges of an element differed by 0.01 e in the median, and by about 0.3 e at most, in perchlorates, where our DFT code's match a calculation with all the electrons."}, "notes": ["Sites are numbered by element in the order of the structure's list, and are given only where an element's atoms differ by 0.05 e or more.", "A Bader charge is not an oxidation state: in a salt it's usually smaller, and in an alloy it also counts how the atoms share the space.", "Our own script averages the atoms' charges, and gives any maximum of the density on a bond between two like atoms of a non-metal or metalloid to those atoms.", "The values leave out spin–orbit coupling.", "The remaining notes are on the crystal's structure and ground state.", "Without spin–orbit coupling, the gap in r²SCAN+rVV10 of a halide of Tl or Pb is typically about 10% too narrow."], "caution": "The crystal's structure or ground state is in some doubt; see the notes after the results.", "structure": {"cell": {"a": 12.837, "b": 5.915, "c": 9.312, "beta": 117.64}, "sites": [["Tl", "4c", 0.2157, 0, 0.7204], ["Sb", "2a", 0, -0.0041, 0], ["Br", "2a", 0, 0.4385, 0], ["Br", "4c", 0.0455, 0.9948, 0.3221], ["Br", "4c", 0.2433, 0.0004, 0.1153]], "relaxed_in": "r²SCAN+rVV10", "starting_structure": "a calculated one from the Alexandria database"}, "values": {"mean_charges_e": {"Tl": 0.71, "Sb": 1.41, "Br": -0.57}, "charges_of_unlike_sites_e": {"Br1": -0.51, "Br2": -0.59, "Br3": -0.57}, "mean_basin_volumes_Å3": {"Tl": 34.1, "Sb": 21.3, "Br": 38.1}}, "ground_state": {"method": "r²SCAN+rVV10", "program": "our DFT code", "energy_above_hull_meV_per_atom": 78, "magnetic_order": "none"}, "notes_on_the_results": {"notes": ["The basins leave out 11% of the cell, where the density is under 0.001 electrons per bohr³.", "The remaining notes are on the crystal's structure and ground state.", "The crystal lies 78 meV per atom above another structure of this formula, one built by analogy with a form of Tl₂PuBr₅, in space group Pnma."]}, "run_times": {"this_property": ["Our DFT code, r²SCAN+rVV10 single point with Bader charges (8 atoms, 162 k-points): 16 s on 16 vCPUs (Intel Xeon)."]}}